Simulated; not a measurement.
{"film": "amorphous In–Ga–Zn oxide (In:Ga:Zn = 2:1:3)", "defect": "an oxygen vacancy", "method": "Plane-wave PAW DFT in VASP 6.6.1, with the potentials In_d, Ga_d_GW, Zn, O and H, at 450 eV, in a periodic amorphous cell of about 72 metal atoms, made self-consistent at the one k-point (¼, ¼, ¼). Each run begins with a rough one in PBEsol, which in a charged cell gives a BRMIX warning, as it starts from neutral atoms. Every run is a single point at a structure that r²SCAN relaxed in our DFT code, in a cell that a learned potential had quenched. A defect's structure is a minimum from a search about one site. It needn't be the lowest there, nor its charge the stable one. The cell has one defect for about 100 O, and a uniform background cancels any charge. Its O are matched to the perfect film's by the least movement, which also names any vacant site, and a distance from the defect is from the nearest of that site and its H. The O K edge is the absorption of X-rays by one O's 1s electron, in the dipole approximation, as the mean of three polarisations. The cell is made self-consistent, without spin, with a whole 1s electron or half of one taken from that O and from the cell, in the meta-GGA r²SCAN or LAK. With that density held, the empty levels are found at four special k-points. A line's energy is its level, plus the cost in total energy of the whole hole in the same functional, plus one constant for each method, which puts crystalline ZnO's highest peak at 537.6 eV, the median of seven published spectra, which span 1.1 eV. Lines are Gaussians, 1 eV wide at half height, and there are no vibrations or excitations of a second electron. Everything is for 528 to 548 eV. The edge is where the cross-section first reaches 0.25 Mb, the mean energy is weighted by it, and a peak is a maximum that stands out by 3% of the highest. An initial-state shift is the depth of r²SCAN's 1s level with no hole, less the mean in the perfect cell. For that, the levels of the half of the atoms that lie furthest from the defect are aligned with the perfect cell's. The O is the hydroxyl's, or at a vacancy the one within 4 Å whose level the vacancy changes most, up or down. It's compared with the O at the same site of the perfect film. A film's spectrum would be the mean over all its O. The initial-state shifts aren't corrected for the charged defect's periodic images or background. In, Ga and Zn count as bonded to O within 2.65, 2.35 and 2.5 Å, and to H within 2.45, 2.2 and 2.25, and H to O within 1.3.", "film's_making": "The film is modelled by 7 cubic, periodic and stoichiometric cells of 162 atoms, with no surface and no hydrogen of their own. A learned potential cooled each from a melt, at 10 K/ps from 1,900 to 700 K, at no pressure. 3 more of this film's cells were dropped for beginning to crystallise. r²SCAN relaxed the cells to zero pressure, though a cube keeps a shear stress of about 1 GPa, and aged them: it put a vacancy (neutral, and +2) or a proton at each O, or a hydride beside each metal atom, relaxed, undid that and relaxed again, and kept any form that was over 0.04 eV lower with no O–O or metal–metal bond. A wider search can still find lower ones. A sputtered or ALD film isn't made so, and its structure may differ.", "known_errors": "At three sites in r²SCAN with a whole hole, a 3×3×3 mesh in place of the four k-points changed the cross-section by 1% on average, and moved the edge and peaks by at most 0.1 eV, though a faint peak can come or go. No larger cell was tried, and no second code has repeated a spectrum.", "lab_check": "Six measured peaks of crystalline β-Ga₂O₃, In₂O₃ and Mg(OH)₂ were compared with our nearest ones. On the scale that we had fixed beforehand, from the highest peaks of ZnO and MgO, r²SCAN's with a whole hole were 1.0 eV off on average, or 30% of the peaks' spacing, which misses our bar of 15%. That matched different peaks of MgO, so after seeing the spectra we set the scale here on ZnO alone. On it the miss is 0.5 eV (15%) with a whole hole in either functional, which is no fresh test. Half a hole does as well on the oxides, but gives no separate first peak in the hydroxide. The heights weren't checked, and we found no measured spectrum of a film like these or of a defect.", "series": "O K edges: oxygen vacancies in amorphous In–Ga–Zn oxide (In:Ga:Zn = 2:1:3)", "cell": {"name": "cell 4, site 117", "atoms_with_no_defect": "In24 Ga12 Zn36 O90", "side_Å": 12.63, "film's_density_g/cm³": 6.06}, "charge": "+2", "metals_about_the_vacant_site_in_the_perfect_film": "In2Zn2", "atoms_within_4_Å_of_the_defect_or_described_below,_by_their_numbers_in_this_cell,_xyz_in_Å": "the vacant site: 0.00 0.00 0.00; O 88: 1.61 0.64 -0.26; Zn 39: 1.18 -0.86 1.00; O 77: -0.52 -0.98 1.99; In 17: -2.13 0.40 1.39; Zn 65: 1.31 0.43 -2.18; O 127: -0.55 1.58 2.12; In 20: 1.10 2.28 1.00; O 128: -2.84 1.06 -0.50; O 100: -0.12 -3.10 0.04; O 134: -0.37 1.08 -2.91; O 129: 2.01 0.52 2.36; O 73: -0.12 3.26 -0.42; O 117: 1.04 -1.43 -2.78; In 4: -1.67 2.41 -1.70; Zn 49: 0.61 -2.97 -1.74; O 96: 2.18 -2.34 1.89; In 21: 0.39 0.27 3.69; Zn 71: 3.47 1.35 -0.56; Zn 46: -0.65 -0.81 -3.72; O 125: -3.23 -1.37 1.87; In 15: -1.58 -2.75 2.43", "about_this_form": ["The film doesn't go back once this defect is undone, so its changes include a lasting rearrangement."], "O": "atom 100", "is": "the most changed O within 4 Å", "neighbours_(and_how_many_O_each_metal_has)": "Zn at 1.91 Å (4 O), Zn at 1.93 Å (4 O), Zn at 1.96 Å (4 O)", "from_the_defect_Å": 3.11, "in_the_perfect_film": "Zn at 1.95 Å (4 O), Zn at 1.98 Å (4 O), Zn at 1.98 Å (4 O), Zn at 2.04 Å (4 O)", "moved_from_there_Å": 0.2, "initial-state_shift_in_r²SCAN_eV": -0.58, "of_which_the_change_from_the_perfect_film_eV": -0.63, "absorption_in_the_perfect_film": {"cross-section_in_Mb_at_every_0.5_eV_from_528_eV": {"r²SCAN, whole hole": "0.00 0.00 0.00 0.00 0.00 0.01 0.03 0.11 0.27 0.46 0.62 0.74 0.74 0.68 0.71 0.80 0.91 0.99 1.05 1.14 1.03 0.86 0.85 0.75 0.57 0.43 0.36 0.32 0.29 0.31 0.35 0.39 0.41 0.37 0.34 0.33 0.34 0.36 0.36 0.36 0.35", "r²SCAN, half a hole": "0.00 0.00 0.00 0.00 0.01 0.03 0.08 0.19 0.33 0.44 0.57 0.68 0.64 0.60 0.70 0.84 0.94 0.99 1.15 1.26 1.18 1.19 1.18 1.06 0.84 0.64 0.51 0.42 0.40 0.43 0.46 0.48 0.46 0.43 0.41 0.40 0.41 0.41 0.42 0.41 0.36", "LAK, whole hole": "0.00 0.00 0.00 0.00 0.00 0.01 0.05 0.14 0.32 0.50 0.61 0.68 0.67 0.66 0.73 0.81 0.89 0.95 1.01 1.09 0.97 0.84 0.83 0.72 0.54 0.40 0.33 0.31 0.29 0.31 0.34 0.38 0.39 0.36 0.32 0.32 0.33 0.35 0.35 0.35 0.34"}, "peaks_in_eV_(and_Mb)": {"r²SCAN, whole hole": "533.7 (0.76), 537.5 (1.14), 543.9 (0.41)", "r²SCAN, half a hole": "533.6 (0.68), 537.5 (1.26), 543.5 (0.48)", "LAK, whole hole": "537.5 (1.09), 543.9 (0.40)"}, "edge_eV": {"r²SCAN, whole hole": 531.95, "r²SCAN, half a hole": 531.73, "LAK, whole hole": 531.83}, "mean_energy_eV": {"r²SCAN, whole hole": 538.6, "r²SCAN, half a hole": 538.9, "LAK, whole hole": 538.55}}, "absorption_with_the_defect": {"cross-section_in_Mb_at_every_0.5_eV_from_528_eV": {"r²SCAN, whole hole": "0.00 0.00 0.00 0.00 0.02 0.05 0.13 0.26 0.42 0.58 0.78 0.82 0.72 0.71 0.72 0.83 0.93 0.89 0.78 0.71 0.71 0.68 0.64 0.60 0.52 0.47 0.41 0.35 0.33 0.38 0.42 0.41 0.41 0.42 0.39 0.35 0.35 0.38 0.39 0.40 0.40", "r²SCAN, half a hole": "0.00 0.00 0.00 0.02 0.05 0.10 0.19 0.30 0.42 0.61 0.76 0.71 0.69 0.75 0.84 0.95 1.00 0.98 0.91 0.92 0.90 0.86 0.85 0.77 0.68 0.60 0.51 0.45 0.47 0.50 0.48 0.50 0.51 0.48 0.43 0.41 0.43 0.44 0.45 0.44 0.43", "LAK, whole hole": "0.00 0.00 0.00 0.01 0.02 0.06 0.16 0.31 0.46 0.61 0.77 0.75 0.69 0.69 0.71 0.81 0.88 0.83 0.73 0.69 0.69 0.65 0.62 0.58 0.51 0.46 0.39 0.34 0.32 0.38 0.41 0.40 0.40 0.40 0.37 0.34 0.35 0.38 0.38 0.40 0.39"}, "peaks_in_eV_(and_Mb)": {"r²SCAN, whole hole": "533.3 (0.84), 536.0 (0.93), 543.0 (0.42)", "r²SCAN, half a hole": "533.1 (0.76), 536.1 (1.00), 543.8 (0.51)", "LAK, whole hole": "533.2 (0.78), 536.0 (0.88), 543.0 (0.41)"}, "edge_eV": {"r²SCAN, whole hole": 531.46, "r²SCAN, half a hole": 531.26, "LAK, whole hole": 531.33}, "mean_energy_eV": {"r²SCAN, whole hole": 538.51, "r²SCAN, half a hole": 538.7, "LAK, whole hole": 538.47}}, "change_from_the_perfect_film_eV": {"edge": {"r²SCAN, whole hole": -0.49, "r²SCAN, half a hole": -0.47, "LAK, whole hole": -0.5}, "mean energy": {"r²SCAN, whole hole": -0.09, "r²SCAN, half a hole": -0.21, "LAK, whole hole": -0.08}}, "run_times": ["r²SCAN ground state, with core levels and field gradients, in VASP, 2 runs (161 to 162 atoms): 639 to 672 s each on 16 vCPUs (AMD EPYC, Intel Xeon).", "r²SCAN single point with a core hole, and its absorption at that density, in VASP, 2 runs (161 to 162 atoms): 1,750 to 2,018 s each on 16 vCPUs (AMD EPYC).", "r²SCAN single point with half a core hole, and its absorption at that density, in VASP, 2 runs (161 to 162 atoms): 2,034 to 2,120 s each on 16 vCPUs (AMD EPYC).", "LAK single point with a core hole, and its absorption at that density, in VASP, 2 runs (161 to 162 atoms): 1,392 to 2,761 s each on 16 vCPUs (AMD EPYC).", "LAK ground state, with core levels and field gradients, in VASP, 2 runs (161 to 162 atoms): 457 to 623 s each on 16 vCPUs (AMD EPYC)."]}